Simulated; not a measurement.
{"formula": "Ba2TiS4", "space_group": "P2_1/m", "property": "point defect", "of": {"defect": "interstitial H"}, "method": {"name": "HSE06 supercell at one k-point, with the atoms held where r²SCAN+rVV10 left them after a search in PBEsol, and corrected for its size", "program": "VASP 6.6.1, with our DFT code for the band gap and the permittivities, and pydefect 0.10.1 for the correction", "known_error": "Hydrogen's levels were 0.09 eV from measured ones on average in eight semiconductors, though in wide gaps it came out deep where a shallow state is also seen."}, "notes": ["Charges from +1 to −1 were calculated, in a supercell of 56 atoms whose images lie 11.5 Å apart. There, at one mean-value k-point, away from Γ, VASP relaxed eleven defect structures with PBEsol, and then, with r²SCAN+rVV10, the best at each charge that the defect held. A relaxation stops, often at its first step in the second functional, once it is predicted to gain under 4 meV more in the first or 8 meV in the second, and that gain is counted. One that runs out of steps may have up to 50 meV left. The size correction (after Kumagai and Oba) uses a static permittivity of 9.8 to 15.8 by axis.", "Only its likeliest places were calculated, so a lower one may have been missed. Only the nearest neighbours are listed, so longer bonds may be left out.", "The remaining notes are on the crystal's structure and ground state.", "The gap in r²SCAN+rVV10 is typically 20 to 30% too narrow, by our tests."], "caution": "Some of these results are doubtful; see the notes after them.", "values": {"host_band_gap_eV": 3.3, "stable_charges": [1, -1], "transition_levels": [{"charges": "+1/-1", "above_valence_band_eV": 2.16, "below_conduction_band_eV": 1.14}]}, "structure": {"cell": {"a": 6.809, "b": 6.763, "c": 8.972, "beta": 109.54}, "sites": [["Ba", "2e", 0.2054, 0.25, 0.0388], ["Ba", "2e", 0.299, 0.25, 0.5794], ["Ti", "2e", 0.791, 0.25, 0.2116], ["S", "2e", 0.5777, 0.25, 0.3582], ["S", "2e", 0.63, 0.25, 0.9462], ["S", "4f", -0.0097, 0.0059, 0.7241]], "relaxed_in": "r²SCAN+rVV10", "starting_structure": "a calculated one from the Alexandria database"}, "ground_state": {"method": "r²SCAN+rVV10", "program": "our DFT code", "energy_above_hull_meV_per_atom": 0, "magnetic_order": "none"}, "notes_on_the_results": {"notes": ["VASP then ran HSE06 on three of the defect's structures and on the perfect cell, with the atoms held. Those are the states that were stable in r²SCAN or might become so, and the hybrid hasn't tested any other charge. The valence-band top is the perfect cell's highest level, moved by r²SCAN's step from its k-point to the true top, and the gap of 3.3 eV is HSE06's by our DFT code.", "As the Fermi level rises through the gap, the defect's charge goes from +1 to −1. (+1/−1) lies 2.16 eV above the valence-band top and 1.14 eV below the conduction-band bottom. It takes more than one electron at once (negative U), and there the charge 0 lies 0.21 eV higher.", "Counting from the valence-band top, the study from r²SCAN+rVV10's energies, in the same gap, has (+1/−1) at 2.08 eV.", "At a charge of +1, it has 1 S at 1.41 Å. At a charge of −1, it has 1 Ti at 1.81 Å and 2 Ba at 2.60 to 2.67 Å.", "HSE06 often makes so wide a gap too narrow, by a few tenths of an eV or, in the widest, by over 2 eV, so levels may lie further from one edge or both than is given, and one just inside the true gap may be missed.", "Another form of this crystal is 3 meV per atom lower, so this one may be unstable to a distortion that this supercell can't hold."]}, "run_times": {"this_property": ["Our DFT code, r²SCAN single point, 2 runs (14 atoms): 12 s (24 k-points) and 25 s (96 k-points) on 4 vCPUs (AMD EPYC).", "Our DFT code, r²SCAN single point with band energies, 3 runs (14 atoms, 24 k-points): from 9 s (bands at 50 k-points) to 17 s (bands at 86 k-points) on 16 vCPUs (AMD EPYC), summing to 36 s.", "Our DFT code, r²SCAN single point with band energies (14 atoms, 24 k-points, bands at 10 k-points): 15 s on 4 vCPUs (AMD EPYC).", "Our DFT code, HSE06 single point with band energies (14 atoms, 24 k-points, bands at 3 k-points): 2.7 min on 16 vCPUs (AMD EPYC).", "Our DFT code, r²SCAN single point with band energies (14 atoms, 72 k-points, bands at 4 k-points): 21 s on 4 vCPUs (Intel Xeon).", "Our DFT code, r²SCAN DFPT Γ-point phonons, permittivity and Born charges with their ground state (14 atoms, 40 k-points, further k-points of its own for the field's response): 42 s on 16 vCPUs (AMD EPYC).", "pydefect, finite-size charge corrections, 13 runs: 2 to 3 s each on 4 vCPUs, summing to 30 s.", "Its runs, timed or not, include those on the perfect crystal, and the semilocal search for the defect's structures."]}}